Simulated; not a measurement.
{"series": "Binding of NH₃, to give Co(III) with n × ammonia, at a net charge of +3", "what_changes": "the number of ligands, n", "about": "These values are gathered from the members' own records, and the series may have further members that aren't given here. A pair of members is compared in the methods that have both. The methods disagree on it if two put it in opposite orders, each by more than any stated margin, and it's otherwise too close to tell if one is within that margin. Signs are counted likewise. A percentage is null where the mean size is within the margin. Agreement between methods doesn't show that they're right.", "quantities": [{"quantity": "log₁₀ K of binding, with 12 outer waters", "methods_and_checks": ["Single points in def2-TZVPD and SMD water, with any CCSD(T) in a local approximation (DLPNO) and near its basis limit, on B3LYP-D4's structures and vibrations of the lowest forms that a learned potential proposed, at 25 °C. Any CCSD(T) has ωB97M-V's outer waters. All methods share their arrangements, which scatter by about 6 kJ/mol a solute, so small differences between members may be chance. Against 553 binding constants that were measured, or follow from measured constants, ωB97M-V's values with 12 outer waters were 2.5 powers of ten off on average (50% of their mean size), with a mean error of +1.8. The other methods' average misses were: PBE0-D3(BJ) 3.3, r²SCAN-D4 2.9, CCSD(T) 2.5 (on 131). Between like-charged cases that differ only in the ion or the ligand, the 2741 changes were off by 67% of their measured mean size, and 92% of the 1754 of a power of ten or more had the right sign. Within one oxidation state, the 2708 changes were off by 67% of their measured mean size, and 92% of the 1736 of a power of ten or more had the right sign. The check of ωB97M-V, whose marks were 2 powers of ten, 50% and 85%, was missed."], "members": [{"member": "n = 1", "note": "[Co(H₂O)₆]³⁺ + NH₃ ⇌ [Co(NH₃)(H₂O)₅]³⁺ + H₂O.", "ωB97M-V": 8.7, "PBE0-D3(BJ)": 9.2, "r²SCAN-D4": 8.4, "CCSD(T)": 10.6}, {"member": "n = 2", "note": "[Co(NH₃)(H₂O)₅]³⁺ + NH₃ ⇌ [Co(NH₃)₂(H₂O)₄]³⁺ + H₂O.", "ωB97M-V": 8.8, "PBE0-D3(BJ)": 8.8, "r²SCAN-D4": 8.1, "CCSD(T)": 9.8}, {"member": "n = 3", "note": "[Co(NH₃)₂(H₂O)₄]³⁺ + NH₃ ⇌ [Co(NH₃)₃(H₂O)₃]³⁺ + H₂O. Its record lists a doubt.", "ωB97M-V": 7.0, "PBE0-D3(BJ)": 7.5, "r²SCAN-D4": 6.5, "CCSD(T)": 7.5}, {"member": "n = 4", "note": "[Co(NH₃)₃(H₂O)₃]³⁺ + NH₃ ⇌ [Co(NH₃)₄(H₂O)₂]³⁺ + H₂O. Its record lists a doubt.", "ωB97M-V": 7.2, "PBE0-D3(BJ)": 7.5, "r²SCAN-D4": 6.8, "CCSD(T)": 7.2}, {"member": "n = 5", "note": "[Co(NH₃)₄(H₂O)₂]³⁺ + NH₃ ⇌ [Co(NH₃)₅(H₂O)]³⁺ + H₂O.", "ωB97M-V": 5.8, "PBE0-D3(BJ)": 4.8, "r²SCAN-D4": 4.0, "CCSD(T)": 6.1}, {"member": "n = 6", "note": "[Co(NH₃)₅(H₂O)]³⁺ + NH₃ ⇌ [Co(NH₃)₆]³⁺ + H₂O.", "ωB97M-V": 5.9, "PBE0-D3(BJ)": 6.6, "r²SCAN-D4": 5.8, "CCSD(T)": 6.4}], "agreement": {"margin": 0.5, "all methods": {"on_each_member's_sign": {"agree": 6, "disagree": 0}, "on_each_pair's_order": {"agree": 12, "disagree": 0, "too_close_to_tell": 3}}, "PBE0-D3(BJ) against ωB97M-V": {"on_each_member's_sign": {"agree": 6, "disagree": 0}, "on_each_pair's_order": {"agree": 12, "disagree": 0, "too_close_to_tell": 3}, "mean_difference": 0.167, "mean_absolute_difference_as_percent_of_the_mean_size": 6.9, "mean_absolute_difference_in_changes_between_members_as_percent_of_their_mean_size": 43.2}, "r²SCAN-D4 against ωB97M-V": {"on_each_member's_sign": {"agree": 6, "disagree": 0}, "on_each_pair's_order": {"agree": 12, "disagree": 0, "too_close_to_tell": 3}, "mean_difference": -0.633, "mean_absolute_difference_as_percent_of_the_mean_size": 8.8, "mean_absolute_difference_in_changes_between_members_as_percent_of_their_mean_size": 41.5}, "CCSD(T) against ωB97M-V": {"on_each_member's_sign": {"agree": 6, "disagree": 0}, "on_each_pair's_order": {"agree": 12, "disagree": 0, "too_close_to_tell": 3}, "mean_difference": 0.7, "mean_absolute_difference_as_percent_of_the_mean_size": 9.7, "mean_absolute_difference_in_changes_between_members_as_percent_of_their_mean_size": 49.2}}}, {"quantity": "log₁₀ K of binding, with no outer waters", "methods_and_checks": ["Single points in def2-TZVPD and SMD water, with any CCSD(T) in a local approximation (DLPNO) and near its basis limit, on B3LYP-D4's structures and vibrations of the lowest forms that a learned potential proposed, at 25 °C. Each species' form was chosen by ωB97M-V, allowing for outer waters, and so needn't be its lowest without them, or in another method. Against 553 binding constants that were measured, or follow from measured constants, ωB97M-V's values with no outer waters were 9.3 powers of ten off on average (185% of their mean size), with a mean error of +9.3. The other methods' average misses were: PBE0-D3(BJ) 10.0, r²SCAN-D4 10.1, LC-ωPBE-D3(BJ) 10.4, CCSD(T) 9.1 (on 188). Between like-charged cases that differ only in the ion or the ligand, the 2741 changes were off by 121% of their measured mean size, and 93% of the 1754 of a power of ten or more had the right sign. Within one oxidation state, the 2708 changes were off by 120% of their measured mean size, and 93% of the 1736 of a power of ten or more had the right sign. The check of ωB97M-V, whose marks were 2 powers of ten, 50% and 85%, was missed."], "members": [{"member": "n = 1", "note": "[Co(H₂O)₆]³⁺ + NH₃ ⇌ [Co(NH₃)(H₂O)₅]³⁺ + H₂O.", "ωB97M-V": 12.0, "PBE0-D3(BJ)": 12.9, "r²SCAN-D4": 12.0, "LC-ωPBE-D3(BJ)": 13.6, "CCSD(T)": 13.8}, {"member": "n = 2", "note": "[Co(NH₃)(H₂O)₅]³⁺ + NH₃ ⇌ [Co(NH₃)₂(H₂O)₄]³⁺ + H₂O.", "ωB97M-V": 11.0, "PBE0-D3(BJ)": 12.0, "r²SCAN-D4": 11.3, "LC-ωPBE-D3(BJ)": 12.7, "CCSD(T)": 12.1}, {"member": "n = 3", "note": "[Co(NH₃)₂(H₂O)₄]³⁺ + NH₃ ⇌ [Co(NH₃)₃(H₂O)₃]³⁺ + H₂O. Its record lists a doubt.", "ωB97M-V": 11.7, "PBE0-D3(BJ)": 12.7, "r²SCAN-D4": 12.1, "LC-ωPBE-D3(BJ)": 13.3, "CCSD(T)": 12.2}, {"member": "n = 4", "note": "[Co(NH₃)₃(H₂O)₃]³⁺ + NH₃ ⇌ [Co(NH₃)₄(H₂O)₂]³⁺ + H₂O. Its record lists a doubt.", "ωB97M-V": 8.7, "PBE0-D3(BJ)": 9.6, "r²SCAN-D4": 9.1, "LC-ωPBE-D3(BJ)": 10.0, "CCSD(T)": 8.7}, {"member": "n = 5", "note": "[Co(NH₃)₄(H₂O)₂]³⁺ + NH₃ ⇌ [Co(NH₃)₅(H₂O)]³⁺ + H₂O.", "ωB97M-V": 8.6, "PBE0-D3(BJ)": 9.6, "r²SCAN-D4": 9.0, "LC-ωPBE-D3(BJ)": 10.0, "CCSD(T)": 9.0}, {"member": "n = 6", "note": "[Co(NH₃)₅(H₂O)]³⁺ + NH₃ ⇌ [Co(NH₃)₆]³⁺ + H₂O.", "ωB97M-V": 8.1, "PBE0-D3(BJ)": 9.0, "r²SCAN-D4": 8.4, "LC-ωPBE-D3(BJ)": 9.4, "CCSD(T)": 8.6}], "agreement": {"margin": 0.5, "all methods": {"on_each_member's_sign": {"agree": 6, "disagree": 0}, "on_each_pair's_order": {"agree": 10, "disagree": 0, "too_close_to_tell": 5}}, "PBE0-D3(BJ) against ωB97M-V": {"on_each_member's_sign": {"agree": 6, "disagree": 0}, "on_each_pair's_order": {"agree": 12, "disagree": 0, "too_close_to_tell": 3}, "mean_difference": 0.95, "mean_absolute_difference_as_percent_of_the_mean_size": 9.5, "mean_absolute_difference_in_changes_between_members_as_percent_of_their_mean_size": 2.9}, "r²SCAN-D4 against ωB97M-V": {"on_each_member's_sign": {"agree": 6, "disagree": 0}, "on_each_pair's_order": {"agree": 12, "disagree": 0, "too_close_to_tell": 3}, "mean_difference": 0.3, "mean_absolute_difference_as_percent_of_the_mean_size": 3.0, "mean_absolute_difference_in_changes_between_members_as_percent_of_their_mean_size": 7.7}, "LC-ωPBE-D3(BJ) against ωB97M-V": {"on_each_member's_sign": {"agree": 6, "disagree": 0}, "on_each_pair's_order": {"agree": 12, "disagree": 0, "too_close_to_tell": 3}, "mean_difference": 1.48, "mean_absolute_difference_as_percent_of_the_mean_size": 14.8, "mean_absolute_difference_in_changes_between_members_as_percent_of_their_mean_size": 10.0}, "CCSD(T) against ωB97M-V": {"on_each_member's_sign": {"agree": 6, "disagree": 0}, "on_each_pair's_order": {"agree": 10, "disagree": 0, "too_close_to_tell": 5}, "mean_difference": 0.717, "mean_absolute_difference_as_percent_of_the_mean_size": 7.2, "mean_absolute_difference_in_changes_between_members_as_percent_of_their_mean_size": 35.7}}}, {"quantity": "the product's shortest bond from the centre to that ligand, in Å", "methods_and_checks": ["B3LYP-D4 in C-PCM water, with no outer waters. Each species' form was chosen by ωB97M-V, allowing for outer waters, and so needn't be its lowest without them, or in another method."], "members": [{"member": "n = 1", "note": "In [Co(NH₃)(H₂O)₅]³⁺.", "B3LYP-D4": 1.915}, {"member": "n = 2", "note": "In [Co(NH₃)₂(H₂O)₄]³⁺.", "B3LYP-D4": 1.919}, {"member": "n = 3", "note": "In [Co(NH₃)₃(H₂O)₃]³⁺.", "B3LYP-D4": 1.924}, {"member": "n = 4", "note": "In [Co(NH₃)₄(H₂O)₂]³⁺.", "B3LYP-D4": 1.931}, {"member": "n = 5", "note": "In [Co(NH₃)₅(H₂O)]³⁺.", "B3LYP-D4": 1.938}, {"member": "n = 6", "note": "In [Co(NH₃)₆]³⁺.", "B3LYP-D4": 1.976}]}]}